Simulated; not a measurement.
{"formula": "Na3Sc3VO8", "space_group": "R-3m", "property": "effective masses", "method": {"name": "r²SCAN+U without spin–orbit coupling or phonons, as the bare bands' conductivity masses, averaged over each edge's carriers at 300 K", "program": "The DFT code and BoltzTraP2 26.3.1"}, "notes": ["A carrier's mass is the harmonic mean over directions.", "The distance to the next band is the least at one k-point, among the states within 0.1 eV of the edge.", "A density-of-states mass is that of one band with both spins which would hold as many carriers.", "The moments are held in their order, which a real crystal may have lost at 300 K. Another order, even of nearly the same energy, can halve or double a heavy mass.", "Values are capped at 50 mₑ. A heavier mass is only rough, and the interpolation's noise can make it far too light.", "These masses can depend strongly on the U, and with the same U two codes differed by a quarter in one of our tests. Real carriers in such a crystal may hop as small polarons, which are left out.", "Coordinates of k are in the reciprocal axes of the conventional cell.", "The remaining notes are on the crystal's structure and ground state.", "r²SCAN+U can choose the wrong magnetic order, or give one to a crystal that really has none.", "A U can give moments to a compound with one d electron that really has none, as it does the metal SrVO₃, and VO₂, whose ions really pair."], "caution": "Some of these results are doubtful; see the notes after them.", "structure": {"cell": {"a": 6.205, "c": 16.263}, "sites": [["Na", "9d", 0.5, 0, 0.5], ["Sc", "9e", 0.5, 0, 0], ["V", "3a", 0, 0, 0], ["O", "6c", 0, 0, 0.2657], ["O", "18h", 0.1554, 0.8446, 0.0637]], "relaxed_in": "r²SCAN+U (U = 1 eV on V)", "starting_structure": "a calculated one from the Alexandria database"}, "values": {"electron_mass_mₑ": 8.9, "electron_masses_by_direction_mₑ": {"in the ab plane": 6.9, "along c": 22}, "electron_density_of_states_mass_mₑ": 7.3, "effective_density_of_conduction_states_at_300_K_per_cm3": 5e+20, "conduction_bottom_at": "Γ", "distance_to_the_next_conduction_band_of_its_spin_eV": 0.0, "distance_to_the_conduction_bottom_of_the_other_spin_eV": 0.64, "hole_mass_mₑ": 14, "hole_masses_by_direction_mₑ": {"in the ab plane": 9.7, "along c": "over 50"}, "hole_density_of_states_mass_mₑ": 15, "effective_density_of_valence_states_at_300_K_per_cm3": 1.4e+21, "valence_top_at": "near k = (0.29, 0.39, 0.65)", "distance_to_the_next_valence_band_of_its_spin_eV": 1.56, "distance_to_the_valence_top_of_the_other_spin_eV": 1.62}, "ground_state": {"method": "r²SCAN+U", "program": "dft", "energy_above_hull_meV_per_atom": 46, "magnetic_order": "ferromagnetic", "kind_of_order_is_decided_in_this_method": false}, "notes_on_the_results": {"notes": ["Two bands of one spin meet at the conduction bottom, to within 5 meV.", "Holes, whose edge lies at a point near k = (0.29, 0.39, 0.65): 9.71 mₑ in the ab plane and 89 along c, with a harmonic mean of 13.8. Their density-of-states mass, that of one band with both spins which would hold as many carriers as all their valleys do, is 14.8 mₑ. At the edge's own wavevector, the next band of its spin lies 1.73 eV lower. Among the states within 0.1 eV of the edge, that vertical distance falls to about 1.56 eV. The other spin's edge lies about 1.62 eV lower.", "The gap of these bands, 1.34 eV, is well under HSE06's, 2.97, but HSE06 can overstate the gaps of such compounds, so either may be the nearer.", "The remaining notes are on the crystal's structure and ground state.", "The magnetic order is undecided, since the lowest states are too close to rank with confidence.", "The gap depends on the order: in r²SCAN+U and on the same k-points, another state, with opposed spins and no net moment, has a gap that is 0.05 eV wider."], "on_the_method": {"known_error": "We have no test on magnets or on bands as narrow as its electrons' and holes', whose masses depend strongly on the functional and the U, and whose real carriers often hop as small polarons."}}, "run_times": {"this_property": ["r²SCAN+U single point with band energies, 4 runs (15 atoms, 6×6×6 k-mesh, spin-polarised): from 8 s (bands at 44 k-points) to 48 s (bands at 320 k-points) on 16 vCPUs, summing to 1.7 min.", "r²SCAN+U single point with band energies (15 atoms, 6×6×6 k-mesh, bands at 1 k-point, spin-polarised): 18 s on 4 vCPUs (Intel Xeon).", "BoltzTraP2, band interpolation and Boltzmann transport (15 atoms, 3 bands, 249 irreducible k-points): 3 s on 4 vCPUs (AMD EPYC).", "Together these used 29 vCPU-minutes."]}}